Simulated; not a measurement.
{"formula": "SrIn2F8", "space_group": "C2/m", "property": "orbital make-up of the electronic states", "method": {"name": "r²SCAN, with Löwdin's projections of the states", "program": "our DFT code", "known_error": "In our tests on 61 crystals, our DFT code and VASP agreed within 0.05 eV on a centre and 1 point on a share nine times in ten, but another choice of orbitals often changes a share by 10 to 60% of itself, and typically moves a centre by 0.1 eV, or by 0.3 for an early metal's d and 0.7 for a metal's p."}, "notes": ["Our DFT code projects the states on free atoms' orbitals, made orthogonal by Löwdin's method, and our own script averages over energy, so counts and shares are approximate.", "A shell's centre is the mean energy of the middle 80% of its filled states, over all its element's atoms, and its marks are the means around their 10% and 90% points. Its count includes its share of the bonds, so a formally empty shell has one too.", "What a shell has below the lowest energy that is counted, as in the 2s bands of N, O and F, is left out, so its count can be short.", "Energies are from the valence-band top, and states are counted down to −12 eV, or −17 for In 5s. A shell may have gaps between its marks, so its centre is a mean and needn't be a level. Weight in a distant band can pull a mark far out, and the centre too.", "The shares of the highest filled and the lowest empty state are means over any states that are degenerate with them. Those within 0.3 eV can differ, since a flatter band nearby can outweigh that state.", "The rest of the states lies in shells that aren't named, such as most elements' outer s, or in no orbital, as between the atoms. Most metals' empty p shells aren't projected on, so their neighbours' counts and shares take in part of that weight.", "The empty d shell of Sr is projected on for the shares, and not for the counts.", "The d shell of Sr is wide enough to take in part of the neighbours' states, so its weight in the filled states can be too high.", "These states are calculated without spin–orbit coupling, which would split In 5p.", "The remaining notes are on the crystal's structure and ground state.", "The gap of a halide in r²SCAN is typically 25 to 35% too narrow, by our tests."], "values": {"filled_shells": {"In 5s": {"electrons_per_atom": 0.4, "centre_eV": -4.42, "lower_mark_eV": -5.1, "upper_mark_eV": -3.2}, "In 5p": {"electrons_per_atom": 0.5, "centre_eV": -2.85, "lower_mark_eV": -3.6, "upper_mark_eV": -1.7}, "F 2p": {"electrons_per_atom": 5.7, "centre_eV": -1.62, "lower_mark_eV": -3.6, "upper_mark_eV": -0.4}}, "shares_within_0.3_eV_of_the_valence_band_top_percent": {"F 2p": 99, "the rest": 1}, "shares_within_0.3_eV_of_the_conduction_band_bottom_percent": {"In 5s": 53, "F 2p": 11, "In 5p": 1, "the rest": 35}, "shares_of_the_highest_filled_state_percent": {"F 2p": 99, "the rest": 1}, "shares_of_the_lowest_empty_state_percent": {"In 5s": 53, "F 2p": 9, "the rest": 38}}, "structure": {"cell": {"a": 6.665, "b": 9.965, "c": 4.093, "beta": 100.62}, "sites": [["Sr", "2a", 0, 0, 0], ["In", "4h", 0, 0.3235, 0.5], ["F", "4g", 0, 0.2543, 0], ["F", "4i", 0.387, 0, 0.2132], ["F", "8j", 0.1889, 0.1369, 0.5705]], "relaxed_in": "r²SCAN", "starting_structure": "a calculated one, made by putting other elements into a structure from the Materials Project or the Crystallography Open Database and relaxing it with the learned potential PET-OMat"}, "ground_state": {"method": "r²SCAN", "program": "our DFT code", "energy_above_hull_meV_per_atom": 0, "magnetic_order": "none"}, "run_times": {"this_property": ["Our DFT code, r²SCAN single point with density of states, 2 runs (11 atoms, 150 k-points, 1,400-point k-mesh for the density of states): 18 to 19 s each on 16 vCPUs (AMD EPYC).", "Of these, the runs added for the analysis of the shells (methods run: r²SCAN) used 4.8 vCPU-minutes.", "Of these, the runs added for the analysis of the band edges (methods run: r²SCAN) used 5.1 vCPU-minutes.", "A calculation may also rest on runs that weren't added for it."]}}